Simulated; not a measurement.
{"formula": "SrIr2In5", "space_group": "Immm", "property": "orbital make-up of the electronic states", "method": {"name": "r²SCAN, with Löwdin's projections of the states", "program": "our DFT code", "known_error": "In our tests on 61 crystals, our DFT code and VASP agreed within 0.05 eV on a centre and 1 point on a share nine times in ten, but another choice of orbitals often changes a share by 10 to 60% of itself, and typically moves a centre by 0.1 eV, or by 0.3 for an early metal's d and 0.7 for a metal's p."}, "notes": ["Our DFT code projects the states on free atoms' orbitals, made orthogonal by Löwdin's method, and our own script averages over energy, so counts and shares are approximate.", "A shell's centre is the mean energy of the middle 80% of its filled states, over all its element's atoms, and its marks are the means around their 10% and 90% points. Its count includes its share of the bonds, so a formally empty shell has one too.", "Energies are from the Fermi level, and states are counted down to −12 eV, or −17 for In 5s and In 5p. A shell may have gaps between its marks, so its centre is a mean and needn't be a level. Weight in a distant band can pull a mark far out, and the centre too.", "Densities of states are of both spins, and are converged to about 5%, except beside narrow peaks and in dips. Those at the Fermi level are averaged over about 0.1 eV, so beside a steep edge they take in its tail.", "The rest of the states lies in shells that aren't named, such as most elements' outer s, or in no orbital, as between the atoms. Most metals' empty p shells aren't projected on, so their neighbours' counts and shares take in part of that weight.", "The empty d shell of Sr is projected on for the shares, and not for the counts.", "The d shell of Sr is wide enough to take in part of the neighbours' states, so its weight at the Fermi level can be too high.", "These states are calculated without spin–orbit coupling, which would split In 5p and Ir 5d."], "values": {"filled_shells": {"Ir 5d": {"electrons_per_atom": 8.2, "centre_eV": -2.33, "lower_mark_eV": -4.0, "upper_mark_eV": -1.0}, "In 5s": {"electrons_per_atom": 1.1, "centre_eV": -5.73, "lower_mark_eV": -8.8, "upper_mark_eV": -2.1}, "In 5p": {"electrons_per_atom": 2.1, "centre_eV": -3.27, "lower_mark_eV": -7.4, "upper_mark_eV": -0.5}}, "states_at_the_fermi_level_per_eV_per_atom": 0.46, "mean_states_per_eV_per_atom_in_ranges_from_the_fermi_level": {"−1.5 to 0 eV": 0.55, "−0.3 to 0 eV": 0.49, "0 to 0.3 eV": 0.42, "0 to 1.5 eV": 0.33}, "shares_at_the_fermi_level_percent": {"In 5p": 47, "Ir 5d": 32, "Sr 4d": 8, "In 5s": 6, "the rest": 7}, "states_at_the_fermi_level_per_eV_per_atom_of_its_element": {"Sr 4d": 0.3, "Ir 5d": 0.59, "In 5s": 0.043, "In 5p": 0.35}}, "structure": {"cell": {"a": 4.271, "b": 7.929, "c": 11.071}, "sites": [["Sr", "2a", 0, 0, 0], ["Ir", "4j", 0.5, 0, 0.2655], ["In", "2d", 0.5, 0, 0.5], ["In", "8l", 0, 0.2009, 0.3464]], "relaxed_in": "r²SCAN", "starting_structure": "a calculated one from the Alexandria database"}, "ground_state": {"method": "r²SCAN", "program": "our DFT code", "energy_above_hull_meV_per_atom": 23, "magnetic_order": "none"}, "notes_on_the_results": {"notes": ["Within 1.5 eV of the Fermi level the density of states, per eV and atom and averaged over about 0.1 eV, is highest (0.71) at −0.80 eV. Within 1.5 eV of the Fermi level it is lowest (0.26) at +0.90 eV."]}, "run_times": {"this_property": ["Our DFT code, r²SCAN single point with density of states, 2 runs (8 atoms, 10×10×10 k-mesh, 18×18×18 k-mesh for the density of states): 42 to 63 s each on 16 vCPUs (AMD EPYC).", "Of these, the runs added for the analysis of the shells (methods run: r²SCAN) used 17 vCPU-minutes.", "Of these, the runs added for the analysis of the Fermi level (methods run: r²SCAN) used 11 vCPU-minutes.", "A calculation may also rest on runs that weren't added for it."]}}